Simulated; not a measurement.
{"formula": "SrBi2Nb2O9", "space_group": "Cmc2_1", "property": "effective masses", "method": {"name": "r²SCAN without spin–orbit coupling or phonons, as the bare bands' conductivity masses, averaged over each edge's carriers at 300 K", "program": "The DFT code and BoltzTraP2 26.3.1", "known_error": "We have no test on bands as narrow as its holes', whose masses depend strongly on the functional, and whose real carriers often hop as small polarons, while in our tests the electrons' masses of 12 semiconductors were 8% off HSE06's."}, "notes": ["A carrier's mass is the harmonic mean over directions.", "The distance to the next band is the least at one k-point, among the states within 0.1 eV of the edge.", "Spin–orbit coupling on its heavy atoms can change the masses markedly.", "Values are capped at 50 mₑ. A heavier mass is only rough, and the interpolation's noise can make it far too light.", "Coordinates of k are in the reciprocal axes of the conventional cell."], "structure": {"cell": {"a": 24.981, "b": 5.573, "c": 5.591}, "sites": [["Sr", "4a", 0, 0.25, 0], ["Bi", "8b", 0.1998, 0.2188, 0.078], ["Nb", "8b", 0.0835, 0.2504, 0.4966], ["O", "4a", 0, 0.297, 0.4636], ["O", "8b", 0.0675, 0.0188, 0.7378], ["O", "8b", 0.0847, 0.4754, 0.1987], ["O", "8b", 0.1567, 0.1833, 0.4613], ["O", "8b", 0.2501, 0.479, 0.2829]], "relaxed_in": "r²SCAN", "starting_structure": "a calculated one from the Materials Project"}, "values": {"electron_mass_mₑ": 0.98, "electron_masses_by_direction_mₑ": {"along c": 0.54, "along b": 0.83, "along a": "over 50"}, "electron_density_of_states_mass_mₑ": 2.0, "effective_density_of_conduction_states_at_300_K_per_cm3": 7.2e+19, "conduction_bottom_at": "Γ", "distance_to_the_next_conduction_band_eV": 0.02, "hole_mass_mₑ": 3.8, "hole_masses_by_direction_mₑ": {"along b": 3.4, "along a": 3.7, "along c": 4.4}, "hole_density_of_states_mass_mₑ": 4.0, "effective_density_of_valence_states_at_300_K_per_cm3": 2e+20, "valence_top_at": "zone-boundary point k = (1, 0, 0)", "distance_to_the_next_valence_band_eV": 0.0}, "ground_state": {"method": "r²SCAN", "program": "dft", "energy_above_hull_meV_per_atom": 0, "magnetic_order": "none"}, "notes_on_the_results": {"notes": ["The conduction band comes within 0.02 eV of its bottom at the zone-boundary point k = (1, 0, 0) too.", "Electrons, whose edge lies at Γ: 0.54 mₑ along c, 0.83 along b and 590 along a, with a harmonic mean of 0.98. Their band comes within 0.02 eV of that edge at the zone-boundary point k = (1, 0, 0), where the gap counts as direct. Their density-of-states mass, with all bands and valleys, is 2.02 mₑ. At the edge's own wavevector, the next band lies 0.03 eV higher. Among the states within 0.1 eV of the edge, that vertical distance falls to about 0.02 eV.", "The remaining notes are on the crystal's structure and ground state.", "Without spin–orbit coupling, a wide gap in r²SCAN of an oxide of Bi is typically within about 10% of the measured edge of absorption."]}, "run_times": {"this_property": ["r²SCAN single point with band energies, 5 runs (28 atoms, 36 k-points): from 22 s (bands at 43 k-points) to 89 s (bands at 320 k-points) on 16 vCPUs (AMD EPYC), summing to 5.2 min.", "r²SCAN single point with band energies (28 atoms, 36 k-points, bands at 1 k-point): 24 s on 4 vCPUs (AMD EPYC).", "BoltzTraP2, band interpolation and Boltzmann transport (28 atoms, 8 bands, 482 irreducible k-points): 4 s on 4 vCPUs (AMD EPYC).", "Together these used 86 vCPU-minutes."]}}